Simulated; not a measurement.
{"formula": "Rh6AuGa5", "space_group": "Cmmm", "property": "Bader charges", "method": {"name": "r²SCAN, with Bader's analysis of the density", "program": "our DFT code", "known_error": "In our tests on over 100 crystals, our DFT code's and VASP's mean charges of an element differed by 0.01 e in the median, and by about 0.3 e at most, in perchlorates, where our DFT code's match a calculation with all the electrons."}, "notes": ["A Bader charge is not an oxidation state: in a salt it's usually smaller, and in an alloy it also counts how the atoms share the space.", "Our own script averages the atoms' charges, and gives any maximum of the density on a bond between two like atoms of a non-metal or metalloid to those atoms.", "Electrons between the atoms, as in an electride, count as an atom's unless the density has a maximum there.", "The values leave out spin–orbit coupling."], "values": {"mean_charges_e": {"Rh": -0.52, "Au": -0.35, "Ga": 0.69}, "mean_basin_volumes_Å3": {"Rh": 16.0, "Au": 16.5, "Ga": 10.9}}, "structure": {"cell": {"a": 4.266, "b": 12.82, "c": 6.114}, "sites": [["Rh", "4k", 0, 0, 0.2686], ["Rh", "8n", 0, 0.3269, 0.2542], ["Au", "2b", 0.5, 0, 0], ["Ga", "2c", 0.5, 0, 0.5], ["Ga", "4i", 0, 0.1612, 0], ["Ga", "4j", 0, 0.1668, 0.5]], "relaxed_in": "r²SCAN", "starting_structure": "a calculated one from the Alexandria database"}, "ground_state": {"method": "r²SCAN", "program": "our DFT code", "energy_above_hull_meV_per_atom": 20, "magnetic_order": "none"}, "run_times": {"this_property": ["Our DFT code, r²SCAN single point with Bader charges (12 atoms, 540 k-points): 47 s on 4 vCPUs (AMD EPYC)."]}}